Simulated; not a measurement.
{"series": "Guests put into the same voids of amorphous Ti₃₇Al₂₇C₃₆, in which only the guest changes", "guest": "Zr", "host": "amorphous Ti₃₇Al₂₇C₃₆", "what": "One extra Zr atom, put in turn into each cell's roomiest void and the roomiest that lies 4.5 Å or more from that, and the lowest way that was found out of the place in which it comes to rest. That can be the site of a host atom, which it has pushed away. These are single hops, often uphill or with neighbours moving too, and not a path across the film.", "method": "Plane-wave PAW DFT in our DFT code, in neutral cells at the host's own lattice, with a Gaussian smearing of 0.1 eV and no vibrational terms. r²SCAN relaxed the atoms to about 0.025 eV/Å, and ran climbing-image elastic bands to 0.06, at the one k-point (¼, ¼, ¼) and without the program's default test that a top has only one unstable direction. Its energies are single points with a search for lower electronic states, on a shifted 2×2×2 mesh, with a smooth cutoff centred on 510 eV, and are extrapolated to no smearing. PBEsol and RPBE have the same structures, scaled to the host's volume in that functional, with no relaxation or search of their own, so a very low barrier can come out negative. They start from r²SCAN's state, or for a foreign guest from V to Ni afresh, with a moment on it.", "search": "The learned potential PET-MAD-S 1.6 let the guest fall, up to six times, to any lower state that it found within 2 Å or behind a barrier under 0.3 eV. It then pulled it in up to 16 directions until it rested in a well 2 Å or more away, and relaxed up to six of those paths. r²SCAN ran up to four of the lowest. From r²SCAN's start, another learned potential then made bands to up to 32 points around the guest, and r²SCAN ran up to three of the lowest. Where r²SCAN met a lower start, both searches proposed again from there, for up to six rounds in all. r²SCAN's lowest band from the last start that moves the guest 1.8 Å or more is given, with any that ends in a well preferred.", "definitions": "The solution energy is the cell's with the guest, less the host's and that of an atom of the guest's element. Where the host relaxed to a lower state once the guest was taken out, that state is the reference (host_settled_by_eV). The barrier is the path's top over its start, and the top over the element is the sum of those two. Any settling of the glass along the path counts in its top and end. Where the guest's resting place includes the chief moves of a still lower state, which the same cell reached once a guest was taken out in another run, that one is the reference (host_settled_in_another_run_by_eV). An element's reference is its crystal, relaxed in each functional: hexagonal close-packed Zr. A rate is (kT/h) exp(−barrier/kT), with that prefactor assumed, for a guest that is already at the start. It ignores the hop back, and so is no rate of diffusion. Neighbours lie within 0.45 Å of the sum of the two covalent radii. Charges and volumes are Bader's, and are null where the program warned of unstable basins at or beside the guest, and for Be, whose charges proved erratic. Moments are Hirshfeld's, and in a host that is otherwise no magnet a small one on the cell alone may be an artefact. atoms_near lists those within 3.6 Å of the guest, by their x, y and z from it in Å. band is at the one k-point, and gives each image's distance of the guest from its start in Å, and its energy in eV. Of the other bands, an unfinished one was usually stopped as too high, so its top is no saddle, and one to no well ends under 0.05 eV below its top. band's_warnings are the program's own codes. estimated_change_at_a_relaxed_volume_eV comes from the pressures and the bulk modulus, and isn't included in any value.", "lab_check": "This missed its check. It rests on three loose measurements of Cu's activation energy, with a mark of 25% on average. The last probably includes the energy of solution, and our mean top over the element is 58% under it. We found no value that we could use for amorphous Ta–N, Ta–Si–N, Ti–Si–N, W–N or a carbide. In 32 scored cases in metallic glasses the same barrier was on average 53% off, and too low in all. So these single hops' barriers and rates shouldn't be taken for those of long-range diffusion. No solution energy was checked.", "known_errors": "Sites differ, so in nitrides and carbides a case's mean solution energy has a standard error of about 0.24 eV (34% of its typical size), and its mean barrier one of 0.23 eV (18%). In other hosts those are 0.16 eV (26%) and 0.18 eV (16%). A missed path leaves a barrier too high, and a missed site leaves a solution energy too high and usually its barrier too low. A settling of the glass that no run exposed counts as binding, and leaves a solution energy too low. The later rounds of the search lowered the first round's top by over 0.1 eV in 161 of 791 voids. In 5% of hops the motion across the top is chiefly the host's, so the barrier of the guest's own step may differ. In 15 cases, a search twice as hard from another seed moved 90 solution energies by a mean of 0.24 eV (31% of their mean size): 22 down and 14 up by over 0.1 eV, and at worst by 2.0. It moved 88 barriers by a mean of 0.29 eV (22% of their mean size): 22 down and 24 up by over 0.1 eV, and at worst by 2.5. It moved those 15 cases' mean barriers by a mean of 0.16 eV (12% of their mean size). Going from the one k-point to the mesh moved 1309 barriers of voids and vacancies by a mean of 0.05 eV (5% of their mean size), and a 3×3×3 mesh then moved 16 voids' barriers by a mean of 0.02 eV (1% of their mean size). VASP's r²SCAN, on the same structures, differed from 23 barriers by a mean of 0.005 eV (0.5% of their mean size). The test of a top's order left 13 voids' barriers unchanged, 12 of them in metallic glasses. Three more, in trial cells of nitrides, gave no comparison, as the repeat found a lower start. No larger cell was tried.", "the_host": {"cells": "3 periodic cells with no surface, chosen from four or five for a low energy and no strong Bragg peak, though so small a cell can be partly ordered or demixed. Learned potentials quenched them from the melt (NEP89, under 1 GPa, at about 8 and 10 K/ps; PET-MAD-S 1.6 at about 200 K/ps). The learned PET-MAD-S 1.6 annealed each briefly and kept whichever of 550 or more local disturbances, swaps of unlike atoms among them, lowered it, and r²SCAN relaxed it to about zero stress. Such a glass can still settle further, and a deposited film can be more porous, less pure or crystalline.", "atoms_in_a_cell": {"Al": 30, "C": 40, "Ti": 40}, "in_r²SCAN_without_spin": {"density_g_cm3": 3.9, "one_cell's_rough_bulk_modulus_GPa": 140, "states_at_the_Fermi_level_per_eV_and_atom": 0.38}}, "over_the_voids": {"solution_energy_eV": {"count": 6, "mean": {"r²SCAN": -0.84, "PBEsol": -0.9, "RPBE": -0.72}, "r²SCAN's_range": [-1.48, -0.13], "r²SCAN's_standard_error": 0.21, "methods'_agreement_beyond_0.05_eV": {"on_each_member's_sign": {"agree": 5, "disagree": 1}, "on_each_pair's_order": {"agree": 14, "disagree": 0, "too_close_to_tell": 1}}}, "barrier_eV": {"count": 6, "mean": {"r²SCAN": 1.51, "PBEsol": 1.43, "RPBE": 1.37}, "r²SCAN's_range": [1.05, 1.85], "r²SCAN's_standard_error": 0.13, "methods'_agreement_beyond_0.05_eV": {"on_each_member's_sign": {"agree": 6, "disagree": 0}, "on_each_pair's_order": {"agree": 12, "disagree": 2, "too_close_to_tell": 1}}}, "top_over_the_element_eV": {"count": 6, "mean": {"r²SCAN": 0.67, "PBEsol": 0.53, "RPBE": 0.65}, "r²SCAN's_range": [0.13, 1.12], "r²SCAN's_standard_error": 0.18, "methods'_agreement_beyond_0.05_eV": {"on_each_member's_sign": {"agree": 5, "disagree": 1}, "on_each_pair's_order": {"agree": 13, "disagree": 0, "too_close_to_tell": 2}}}}, "voids": [{"cell": 1, "solution_energy_eV": {"r²SCAN": -0.73, "PBEsol": -1.02, "RPBE": -0.65}, "barrier_eV": {"r²SCAN": 1.69, "PBEsol": 1.69, "RPBE": 1.63}, "top_over_the_element_eV": {"r²SCAN": 0.96, "PBEsol": 0.67, "RPBE": 0.97}, "end_over_start_eV": {"r²SCAN": 1.33, "PBEsol": 1.19, "RPBE": 1.26}, "log10_of_the_hop's_rate_per_s": {"100 °C": {"r²SCAN": -9.9, "PBEsol": -9.9, "RPBE": -9.1, "spread": 0.8}, "400 °C": {"r²SCAN": 0.5, "PBEsol": 0.5, "RPBE": 1.0, "spread": 0.5}}, "in_r²SCAN": {"start's_distance_from_the_void_Å": 0.5, "at_the_start": {"neighbours": {"Al": {"count": 6, "shortest_Å": 2.81, "mean_Å": 2.94}, "C": {"count": 2, "shortest_Å": 2.31, "mean_Å": 2.48}, "Ti": {"count": 7, "shortest_Å": 2.83, "mean_Å": 3.29}}, "charge_e": null, "moment_μB": 0.0, "atoms_near": "C -0.06 2.03 1.10; C 2.53 -0.31 0.76; Al -0.54 0.80 2.64; Ti 1.63 -2.28 0.38; Al 2.36 -0.26 -1.53; Al -2.44 -0.40 -1.42; Al -2.62 -0.26 1.16; Ti -0.95 2.12 -1.72; Al -0.80 -2.83 -0.24; Ti 1.91 1.69 1.63; Al 1.45 -0.87 2.82; Ti -1.05 -2.03 2.46; Ti -2.20 2.53 0.89"}, "host_atoms_displaced_over_1_Å_at_the_start": {"Al": 2}, "rise_in_the_cell's_pressure_on_insertion_GPa": 1.45, "estimated_change_at_a_relaxed_volume_eV": {"solution_energy": -0.05, "barrier": 0.0}, "at_the_top": {"neighbours": {"Al": {"count": 6, "shortest_Å": 2.65, "mean_Å": 2.78}, "Ti": {"count": 6, "shortest_Å": 2.95, "mean_Å": 3.37}}, "charge_e": null, "moment_μB": 0.0, "atoms_near": "Al -0.79 1.81 -1.77; Al 1.15 -2.37 0.39; Al 1.55 1.18 1.88; Al -0.48 -1.90 -2.05; Al -0.91 0.86 2.58; Al -2.87 0.48 -0.31; Ti -1.42 -2.48 0.75; C -1.25 -1.13 2.47; Ti 1.48 2.65 -0.63; Ti 0.91 -1.24 2.87; Ti 0.73 0.30 -3.33"}, "moving_most_across_the_top": "the guest", "at_the_end": {"neighbours": {"Al": {"count": 8, "shortest_Å": 2.62, "mean_Å": 2.84}, "C": {"count": 2, "shortest_Å": 2.41, "mean_Å": 2.51}, "Ti": {"count": 3, "shortest_Å": 2.71, "mean_Å": 3.18}}, "charge_e": null, "moment_μB": 0.0}, "jump_Å": 3.03, "neighbours_left_behind": 9, "other_atoms_that_moved_over_1_Å": ["Al 1.9", "Al 1.5", "Al 1.2", "C 1.1"], "band": [[0.0, 0.0], [0.0, 0.15], [0.3, 0.42], [0.8, 0.56], [1.4, 0.84], [1.8, 1.28], [2.2, 1.84], [2.8, 1.73], [3.0, 1.51], [3.1, 1.47], [3.0, 1.36]], "other_bands'_tops_eV": ["2.07", "2.04 (unfinished)", "2.31 (unfinished)", "2.74 (unfinished)", "2.74 (unfinished)"], "moved_with_spin": false, "rise_in_the_cell's_pressure_from_start_to_top_GPa": -0.04}}, {"cell": 1, "doubts": ["Some of these results are doubtful; see the notes after them."], "solution_energy_eV": {"r²SCAN": -1.48, "PBEsol": -1.73, "RPBE": -1.42}, "barrier_eV": {"r²SCAN": 1.85, "PBEsol": 2.1, "RPBE": 1.86}, "top_over_the_element_eV": {"r²SCAN": 0.38, "PBEsol": 0.37, "RPBE": 0.43}, "end_over_start_eV": {"r²SCAN": 1.69, "PBEsol": 1.88, "RPBE": 1.66}, "log10_of_the_hop's_rate_per_s": {"100 °C": {"r²SCAN": -12.2, "PBEsol": -15.5, "RPBE": -12.2, "spread": 3.3}, "400 °C": {"r²SCAN": -0.7, "PBEsol": -2.6, "RPBE": -0.8, "spread": 1.9}}, "host_settled_by_eV": {"r²SCAN": 0.75}, "in_r²SCAN": {"start's_distance_from_the_void_Å": 3.1, "at_the_start": {"neighbours": {"Al": {"count": 6, "shortest_Å": 2.66, "mean_Å": 2.95}, "C": {"count": 4, "shortest_Å": 2.31, "mean_Å": 2.43}, "Ti": {"count": 5, "shortest_Å": 2.78, "mean_Å": 3.11}}, "charge_e": null, "moment_μB": 0.0, "atoms_near": "C -2.28 0.21 -0.31; C 1.90 1.38 0.45; C -0.53 0.35 2.31; C 1.74 -1.55 1.24; Al -0.40 -2.63 -0.17; Al 2.12 0.71 -1.60; Ti 0.19 2.28 1.57; Al -2.33 -1.23 1.07; Al 2.47 -1.58 -0.55; Ti 2.03 0.27 2.24; Al 0.08 0.20 -3.15; Ti -2.15 -1.34 -1.97; Ti -2.52 1.44 1.44; Ti 0.19 -2.14 2.53; Al -2.30 1.38 -1.96"}, "host_atoms_displaced_over_1_Å_at_the_start": {"Al": 4, "C": 5, "Ti": 2}, "rise_in_the_cell's_pressure_on_insertion_GPa": 1.21, "estimated_change_at_a_relaxed_volume_eV": {"solution_energy": -0.14, "barrier": -0.03}, "at_the_top": {"neighbours": {"Al": {"count": 5, "shortest_Å": 2.59, "mean_Å": 2.87}, "C": {"count": 4, "shortest_Å": 2.27, "mean_Å": 2.52}, "Ti": {"count": 5, "shortest_Å": 3.08, "mean_Å": 3.25}}, "charge_e": null, "moment_μB": 0.0, "atoms_near": "C 1.19 -0.63 1.83; C 0.78 2.20 0.63; C 1.31 -2.02 -0.74; Al 1.41 1.76 -1.28; Al -1.55 -1.98 0.80; Al 2.69 -0.82 0.29; C 0.87 -1.82 -2.06; Al -2.69 0.12 1.40; Ti -2.76 -0.17 -1.36; Ti 1.34 1.30 2.46; Ti 1.06 -2.82 1.14; Al -0.80 1.19 -2.91; Ti -0.64 -0.95 3.04; C -1.57 1.23 2.73; C -3.10 1.45 0.04; Al -1.01 -2.00 -2.62; Al 1.53 -0.33 -3.16"}, "moving_most_across_the_top": "the guest", "at_the_end": {"neighbours": {"Al": {"count": 6, "shortest_Å": 2.76, "mean_Å": 2.92}, "C": {"count": 4, "shortest_Å": 2.18, "mean_Å": 2.4}, "Ti": {"count": 5, "shortest_Å": 2.97, "mean_Å": 3.36}}, "charge_e": null, "moment_μB": 0.0}, "jump_Å": 2.37, "neighbours_left_behind": 8, "other_atoms_that_moved_over_1_Å": ["Al 2.4", "Al 1.2"], "band": [[0.0, 0.0], [0.1, 0.1], [0.3, 0.51], [1.4, 1.83], [1.8, 1.77], [1.9, 1.72], [2.0, 1.69], [2.0, 1.69], [2.2, 1.61], [2.3, 1.45], [2.4, 1.63]], "band's_warnings": ["neb_end_point"], "other_bands'_tops_eV": ["1.83", "1.88", "1.89", "1.90", "2.44 (unfinished)", "4.83 (unfinished)"], "moved_with_spin": false, "rise_in_the_cell's_pressure_from_start_to_top_GPa": 0.17}, "notes_on_the_results": {"doubts": ["The host settled by 0.8 eV around this guest, so its cell is no longer quite the one that other guests met."]}}, {"cell": 2, "took_the_site_of_a_host_atom": "Al", "solution_energy_eV": {"r²SCAN": -0.58, "PBEsol": -0.38, "RPBE": -0.34}, "barrier_eV": {"r²SCAN": 1.7, "PBEsol": 1.32, "RPBE": 1.47}, "top_over_the_element_eV": {"r²SCAN": 1.12, "PBEsol": 0.94, "RPBE": 1.13}, "end_over_start_eV": {"r²SCAN": 1.51, "PBEsol": 1.18, "RPBE": 1.32}, "log10_of_the_hop's_rate_per_s": {"100 °C": {"r²SCAN": -10.1, "PBEsol": -4.9, "RPBE": -7.0, "spread": 5.2}, "400 °C": {"r²SCAN": 0.4, "PBEsol": 3.3, "RPBE": 2.1, "spread": 2.9}}, "in_r²SCAN": {"start's_distance_from_the_void_Å": 2.0, "at_the_start": {"neighbours": {"Al": {"count": 8, "shortest_Å": 2.79, "mean_Å": 2.97}, "C": {"count": 1, "shortest_Å": 2.22, "mean_Å": 2.22}, "Ti": {"count": 5, "shortest_Å": 3.03, "mean_Å": 3.29}}, "charge_e": null, "moment_μB": 0.0, "atoms_near": "C -1.80 1.22 0.43; Al -0.68 -2.69 -0.25; Al 0.89 -0.13 2.66; Al 0.79 -1.47 -2.29; Al 1.20 1.68 -2.06; Al -0.76 1.96 2.06; Ti 2.31 1.88 0.54; Al 1.77 -2.18 1.16; Ti -2.84 -0.85 0.73; Al -0.74 0.23 -2.99; Ti -0.85 3.07 -0.68; Al -0.67 -2.12 2.46; Ti -2.86 1.15 -1.44"}, "host_atoms_displaced_over_1_Å_at_the_start": {"Al": 2}, "rise_in_the_cell's_pressure_on_insertion_GPa": 1.84, "estimated_change_at_a_relaxed_volume_eV": {"solution_energy": -0.12, "barrier": 0.01}, "at_the_top": {"neighbours": {"Al": {"count": 7, "shortest_Å": 2.69, "mean_Å": 2.84}, "C": {"count": 1, "shortest_Å": 2.52, "mean_Å": 2.52}, "Ti": {"count": 3, "shortest_Å": 2.67, "mean_Å": 2.79}}, "charge_e": null, "moment_μB": 0.0, "atoms_near": "C 2.14 1.33 -0.06; Ti 1.86 0.18 -1.91; Al -2.48 0.71 -0.77; Al -0.77 0.36 2.59; Al 0.10 -2.11 1.77; Al 0.30 -2.51 -1.11; Ti 0.70 2.65 0.72; Ti 2.10 0.42 1.90; Al -0.44 2.12 -1.93; Al -2.23 -1.88 -0.10; Al 2.48 -1.93 0.17; Al -1.63 0.09 -3.19"}, "moving_most_across_the_top": "the guest", "at_the_end": {"neighbours": {"Al": {"count": 9, "shortest_Å": 2.63, "mean_Å": 2.9}, "C": {"count": 1, "shortest_Å": 2.88, "mean_Å": 2.88}, "Ti": {"count": 4, "shortest_Å": 2.57, "mean_Å": 3.21}}, "charge_e": null, "moment_μB": 0.0}, "jump_Å": 2.15, "neighbours_left_behind": 7, "other_atoms_that_moved_over_1_Å": ["Al 2.5", "Al 1.6"], "band": [[0.0, 0.0], [0.1, 0.26], [0.4, 1.38], [0.7, 1.18], [1.1, 1.71], [1.8, 1.81], [2.1, 1.5]], "other_bands'_tops_eV": ["2.09", "2.25", "2.56 (unfinished)", "3.44 (unfinished)"], "moved_with_spin": false, "rise_in_the_cell's_pressure_from_start_to_top_GPa": -0.05}}, {"cell": 2, "took_the_site_of_a_host_atom": "Al", "solution_energy_eV": {"r²SCAN": -0.13, "PBEsol": 0.09, "RPBE": 0.08}, "barrier_eV": {"r²SCAN": 1.21, "PBEsol": 0.92, "RPBE": 1.0}, "top_over_the_element_eV": {"r²SCAN": 1.09, "PBEsol": 1.0, "RPBE": 1.09}, "end_over_start_eV": {"r²SCAN": -0.36, "PBEsol": -0.51, "RPBE": -0.38}, "log10_of_the_hop's_rate_per_s": {"100 °C": {"r²SCAN": -3.5, "PBEsol": 0.5, "RPBE": -0.6, "spread": 4.0}, "400 °C": {"r²SCAN": 4.1, "PBEsol": 6.3, "RPBE": 5.6, "spread": 2.2}}, "in_r²SCAN": {"start's_distance_from_the_void_Å": 2.4, "at_the_start": {"neighbours": {"Al": {"count": 9, "shortest_Å": 2.84, "mean_Å": 2.99}, "C": {"count": 1, "shortest_Å": 2.18, "mean_Å": 2.18}, "Ti": {"count": 3, "shortest_Å": 3.05, "mean_Å": 3.26}}, "charge_e": null, "moment_μB": 0.0, "atoms_near": "C -1.89 0.91 0.59; Al 0.06 -0.50 -2.80; Al 1.80 1.16 -1.88; Al 2.03 -1.52 1.31; Al 0.10 -0.76 2.77; Al 0.39 2.84 -0.65; Al 1.86 1.49 1.83; Ti -2.73 -1.20 0.62; Al 2.16 -1.61 -1.51; Al -0.98 2.51 1.55; Ti -2.47 1.72 -1.26; C -1.66 0.59 -2.78; Al -1.91 0.60 2.73; Ti -0.37 -3.13 1.44"}, "host_atoms_displaced_over_1_Å_at_the_start": {"Al": 3}, "rise_in_the_cell's_pressure_on_insertion_GPa": 1.78, "estimated_change_at_a_relaxed_volume_eV": {"solution_energy": -0.11, "barrier": 0.0}, "at_the_top": {"neighbours": {"Al": {"count": 6, "shortest_Å": 2.69, "mean_Å": 2.88}, "C": {"count": 2, "shortest_Å": 2.15, "mean_Å": 2.41}, "Ti": {"count": 5, "shortest_Å": 2.85, "mean_Å": 3.1}}, "charge_e": null, "moment_μB": 0.0, "atoms_near": "C -1.67 0.73 -1.13; C -1.30 1.11 2.06; Al 2.13 1.43 0.81; Al 0.44 0.17 2.70; Al 2.44 -1.40 0.32; Ti -2.31 -1.45 -0.84; Al -0.04 -1.06 -2.77; Al 1.94 1.00 -2.07; Al -0.09 2.64 1.51; Ti 0.25 -2.98 -0.73; Ti -2.43 1.89 0.40; Ti -0.42 2.84 -1.44; Ti -2.23 -0.80 2.21; C -3.09 0.51 -1.12"}, "moving_most_across_the_top": "the guest", "at_the_end": {"neighbours": {"Al": {"count": 5, "shortest_Å": 2.75, "mean_Å": 2.87}, "C": {"count": 3, "shortest_Å": 2.28, "mean_Å": 2.34}, "Ti": {"count": 7, "shortest_Å": 2.89, "mean_Å": 3.24}}, "charge_e": null, "moment_μB": 0.0}, "jump_Å": 4.3, "neighbours_left_behind": 11, "other_atoms_that_moved_over_1_Å": ["Al 4.5", "Al 4.3", "Al 4.2"], "band": [[0.0, 0.0], [0.4, 0.2], [0.9, 0.46], [1.2, 0.84], [1.4, 1.14], [1.8, 1.31], [2.5, 0.78], [3.3, 0.74], [3.4, 0.49], [4.1, 0.02], [4.3, -0.32]], "other_bands'_tops_eV": ["1.56 (unfinished)", "1.87 (unfinished)", "2.46 (unfinished)"], "moved_with_spin": false, "rise_in_the_cell's_pressure_from_start_to_top_GPa": 0.0}}, {"cell": 3, "solution_energy_eV": {"r²SCAN": -0.69, "PBEsol": -0.83, "RPBE": -0.65}, "barrier_eV": {"r²SCAN": 1.05, "PBEsol": 1.1, "RPBE": 0.94}, "top_over_the_element_eV": {"r²SCAN": 0.37, "PBEsol": 0.27, "RPBE": 0.29}, "end_over_start_eV": {"r²SCAN": -0.19, "PBEsol": -0.18, "RPBE": -0.18}, "log10_of_the_hop's_rate_per_s": {"100 °C": {"r²SCAN": -1.4, "PBEsol": -2.0, "RPBE": 0.2, "spread": 2.2}, "400 °C": {"r²SCAN": 5.3, "PBEsol": 4.9, "RPBE": 6.1, "spread": 1.2}}, "host_settled_by_eV": {"r²SCAN": 0.24}, "in_r²SCAN": {"start's_distance_from_the_void_Å": 1.0, "at_the_start": {"neighbours": {"Al": {"count": 6, "shortest_Å": 2.7, "mean_Å": 2.88}, "C": {"count": 4, "shortest_Å": 2.25, "mean_Å": 2.42}, "Ti": {"count": 5, "shortest_Å": 3.04, "mean_Å": 3.26}}, "charge_e": null, "moment_μB": 0.0, "atoms_near": "C 0.83 -0.11 -2.09; C -0.26 1.59 1.58; C -2.57 -0.09 0.24; C 1.09 1.90 1.39; Al -2.15 -0.35 -1.60; Al 2.53 0.38 0.96; Al 2.19 -1.43 -1.00; Al 0.51 -2.79 0.73; Al -2.14 -1.85 1.06; Ti -2.13 1.08 1.88; Al -0.35 -1.10 2.87; Ti -0.68 3.05 0.18; Ti -0.46 1.62 -2.66; Ti 2.35 1.42 -1.94; Ti -0.14 -1.71 -3.16"}, "host_atoms_displaced_over_1_Å_at_the_start": {}, "rise_in_the_cell's_pressure_on_insertion_GPa": 1.79, "estimated_change_at_a_relaxed_volume_eV": {"solution_energy": -0.04, "barrier": -0.08}, "at_the_top": {"neighbours": {"Al": {"count": 5, "shortest_Å": 2.72, "mean_Å": 2.89}, "C": {"count": 4, "shortest_Å": 2.24, "mean_Å": 2.48}, "Ti": {"count": 6, "shortest_Å": 3.03, "mean_Å": 3.32}}, "charge_e": null, "moment_μB": 0.0, "atoms_near": "C -1.07 1.41 1.37; C 0.17 -0.45 -2.25; C 0.17 2.02 1.32; Al 2.46 -0.77 0.88; Al 1.53 -1.86 -1.34; Al -2.32 -0.50 -1.51; C 2.74 1.00 -0.47; Ti 1.72 1.07 -2.25; Al -0.13 -3.01 0.50; Al -1.10 -1.38 2.59; Ti -1.52 2.74 -0.13; Ti -2.87 0.58 1.52; Ti 1.64 2.88 -0.01; C 0.22 2.80 -1.83; Ti -1.07 1.35 -2.91; Al 1.73 1.67 2.54"}, "moving_most_across_the_top": "Al, 2.7 Å from the guest", "at_the_end": {"neighbours": {"Al": {"count": 7, "shortest_Å": 2.84, "mean_Å": 3.04}, "C": {"count": 4, "shortest_Å": 2.3, "mean_Å": 2.35}, "Ti": {"count": 5, "shortest_Å": 3.09, "mean_Å": 3.33}}, "charge_e": null, "moment_μB": 0.0}, "jump_Å": 2.29, "neighbours_left_behind": 8, "other_atoms_that_moved_over_1_Å": ["Al 3.4", "Al 1.7", "Ti 1.0"], "band": [[0.0, 0.0], [0.2, 0.22], [0.3, 0.57], [0.4, 0.84], [0.8, 1.04], [1.2, 0.97], [1.7, 0.96], [2.0, 0.96], [2.2, 0.61], [2.3, 0.02], [2.3, -0.18]], "other_bands'_tops_eV": ["1.92 (unfinished)", "2.06 (unfinished)", "2.20 (unfinished)"], "moved_with_spin": false, "rise_in_the_cell's_pressure_from_start_to_top_GPa": 0.8}}, {"cell": 3, "took_the_site_of_a_host_atom": "Al", "solution_energy_eV": {"r²SCAN": -1.42, "PBEsol": -1.51, "RPBE": -1.33}, "barrier_eV": {"r²SCAN": 1.54, "PBEsol": 1.43, "RPBE": 1.33}, "top_over_the_element_eV": {"r²SCAN": 0.13, "PBEsol": -0.08, "RPBE": 0.0}, "end_over_start_eV": {"r²SCAN": 1.26, "PBEsol": 1.17, "RPBE": 1.09}, "log10_of_the_hop's_rate_per_s": {"100 °C": {"r²SCAN": -8.0, "PBEsol": -6.5, "RPBE": -5.1, "spread": 2.9}, "400 °C": {"r²SCAN": 1.6, "PBEsol": 2.4, "RPBE": 3.2, "spread": 1.6}}, "host_settled_in_another_run_by_eV": {"r²SCAN": 0.24}, "in_r²SCAN": {"start's_distance_from_the_void_Å": 1.9, "at_the_start": {"neighbours": {"Al": {"count": 5, "shortest_Å": 2.78, "mean_Å": 2.92}, "C": {"count": 3, "shortest_Å": 2.29, "mean_Å": 2.34}, "Ti": {"count": 9, "shortest_Å": 2.91, "mean_Å": 3.34}}, "charge_e": null, "moment_μB": 0.0, "atoms_near": "C -2.20 0.16 0.59; C -0.44 1.87 -1.39; C 2.03 -0.14 -1.21; Al 0.11 -2.64 0.86; Al 2.60 0.99 0.35; Al 0.47 2.77 0.36; Ti -2.40 -1.41 -0.86; Al 0.00 -2.53 -1.62; Ti 1.49 1.66 -2.03; Ti -2.37 1.69 -0.81; Al -0.25 0.10 3.15; Ti 2.67 -1.98 -0.48; Ti -2.37 -1.47 2.04; Ti 2.02 -1.17 2.57; Ti -1.08 -0.08 -3.33; Ti -2.10 1.75 2.32"}, "host_atoms_displaced_over_1_Å_at_the_start": {"Al": 5, "C": 4}, "rise_in_the_cell's_pressure_on_insertion_GPa": 1.88, "estimated_change_at_a_relaxed_volume_eV": {"solution_energy": -0.05, "barrier": -0.04}, "at_the_top": {"neighbours": {"Al": {"count": 5, "shortest_Å": 2.81, "mean_Å": 2.98}, "C": {"count": 3, "shortest_Å": 2.29, "mean_Å": 2.3}, "Ti": {"count": 6, "shortest_Å": 2.84, "mean_Å": 3.14}}, "charge_e": null, "moment_μB": 0.0, "atoms_near": "C 0.02 0.81 2.14; C -0.38 0.76 -2.14; C -2.07 -1.01 0.08; Al 2.76 -0.45 -0.24; Ti -2.36 0.43 -1.52; Al -0.13 -1.17 2.62; Ti -2.13 0.60 1.86; Al 0.64 2.52 -1.34; Al 0.18 -2.98 0.29; Ti 1.58 0.23 -2.54; Ti 2.13 0.66 2.20; C 2.16 -1.56 -1.80; Al -1.86 2.72 -0.22; Ti -0.02 2.88 1.76"}, "moving_most_across_the_top": "the guest", "at_the_end": {"neighbours": {"Al": {"count": 6, "shortest_Å": 2.82, "mean_Å": 2.98}, "C": {"count": 3, "shortest_Å": 2.28, "mean_Å": 2.33}, "Ti": {"count": 5, "shortest_Å": 2.86, "mean_Å": 2.93}}, "charge_e": null, "moment_μB": 0.0}, "jump_Å": 2.21, "neighbours_left_behind": 8, "other_atoms_that_moved_over_1_Å": ["Al 2.4", "Al 2.0", "Al 1.7"], "band": [[0.0, 0.0], [0.0, 0.2], [0.0, 0.27], [0.1, 0.34], [0.1, 0.84], [0.4, 1.03], [0.9, 1.3], [1.4, 1.56], [2.0, 1.38], [2.1, 1.34], [2.2, 1.26]], "other_bands'_tops_eV": ["1.90", "4.24 (unfinished)"], "moved_with_spin": false, "rise_in_the_cell's_pressure_from_start_to_top_GPa": 0.39}}], "run_times": ["a search for paths on the learned potential PET-MAD-S 1.6 (111 atoms): 6,355 s on 16 vCPUs (AMD EPYC).", "r²SCAN relaxations and elastic bands in our DFT code, for a guest in a void, 13 runs (111 atoms): 32 to 106 s each on one H100.", "searches for saddles and their ends with a learned potential, and not DFT, 6 runs (111 atoms): 72 to 119 s each on one shared H100.", "searches for lower electronic states, and single points in r²SCAN, PBEsol and RPBE, in our DFT code, 8 runs (110 to 111 atoms): 27 to 87 s each on one H100.", "a search for paths on the learned potential PET-MAD-S 1.6 (111 atoms): 2,704 s on 4 vCPUs (AMD EPYC).", "r²SCAN relaxation of an element's crystal in our DFT code (2 atoms): 12 s on 8 vCPUs (AMD EPYC).", "PBEsol relaxation of an element's crystal in our DFT code (2 atoms): 8 s on 8 vCPUs (AMD EPYC).", "RPBE relaxation of an element's crystal in our DFT code (2 atoms): 9 s on 8 vCPUs (AMD EPYC).", "searches for lower electronic states, and single points in r²SCAN, PBEsol and RPBE, in our DFT code, 3 runs (110 atoms): 23 to 27 s each on one H200."]}